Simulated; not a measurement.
{"material": "Al0.75Sc0.25N with Mg on 4.17% of the cation sites and O on 4.17% of the anion sites, stress-free", "series": ["Wurtzites with 2 Mg on cation sites and 2 O on anion sites, in a cell of 48 formula units, stress-free: the host changes", "Al0.75Sc0.25N with n Mg on cation sites and n O on anion sites, in a cell of 48 formula units, stress-free: the number n changes", "Al0.75Sc0.25N with 2 X on cation sites and 2 O on anion sites, in a cell of 48 formula units, stress-free: the element X changes"], "method": "Plane-wave PAW DFT in our DFT code, with static nuclei, in a neutral periodic cell of 48 formula units, Al34Sc12Mg2N46O2. Structures were searched with the learned potential PET-MAD, which also proposed the steps, and relaxed on r²SCAN+rVV10's forces at the k-point (¼, ¼, ¼). Values in r²SCAN, PBEsol and LDA are each relaxed again in that functional, on its own lattice, and HSE06's are single points on the r²SCAN+rVV10 structures. Energies, gaps and charges are taken on four k-points that include Γ, after a search for lower electronic states, which also tries spin in the main method, and in the others if the gap is narrow. A gap is between the last filled and the first empty level there, a defect's included. The smooth cutoff is centred at 570 eV, or 510 eV in HSE06. The cell's size and c/a are free, and it keeps its hexagonal shape. The cations are in one fixed quasi-random arrangement. Coordinations are Hoppe's effective ones, with their weighted bond lengths. The dopants' and vacancies' sites aren't searched again in the reversed state, so it can differ in energy. Uniform reversal is a climbing elastic band on which the columns of atoms along c are held in step. The atoms are otherwise free. A barrier is its top over the starting state. That top wasn't tested for a second unstable direction, so a lower way may lie beside it. The polarisation is half the charge that a reversal moves along c, by Berry phases. Those phases, and the images' and the reversed state's energies, are at (¼, ¼, ¼). The steepest slope is the field along c at which the band's own path would run downhill throughout. Nothing is relaxed in a field, so it only estimates the intrinsic coercive field. Real films switch by nuclei and moving walls, at lower fields. The free path holds no atoms, and its barrier depends on the cell's size. It was searched with PET-MAD, on which its way between the saddles rests. The other methods have only the saddle that is highest in the main one.", "known_errors": ["The checks against measurements give mean differences, for r²SCAN+rVV10 unless another method is named. Our marks were set beforehand. A value's is in brackets, and changes between compositions or stresses have to be within 50% of their size, with 80% going the right way.", "The polarisation, against the remanent one of AlScN, AlBN, AlYN, AlGdN, GaScN and ZnMgO films: 7% off on 15 values (mark 10%); the changes are 37% off; 6 of 6 go the right way. This met our marks.", "The steepest slope of a uniform reversal's energy against its polarisation, in stress-free cells, against alloy films' coercive fields: 4.0 times as large on 9 values (mark 50%). This missed our marks. In clamped AlScN it's 6 times. Films switch by nuclei and moving walls.", "That slope's relative changes, against those of coercive fields: the changes are 39% off; 12 of 14 go the right way. This met our marks.", "Barriers have no measured values. Other dopants weren't checked, nor the effects of vacancies.", "VASP's r²SCAN+rVV10 differs by 1% on 6 barriers (of 228 meV per formula unit on average).", "In undoped crystals, on 24 barriers (of 409 meV per formula unit on average), the differences from the RPA are 3% for r²SCAN+rVV10, 4% for r²SCAN, 8% for PBEsol, 4% for LDA and 2% for HSE06.", "The free path is searched twice, the second time harder, and the lower sound one is kept. ", "Our DFT code warns that the Berry phases' mesh is coarse, but 2×2×4 k-points changed 7 polarisations by 0.2% at most.", "Another quasi-random arrangement of the dopants changed 12 uniform barriers by 4% on average, and 19 meV per formula unit at most."], "starting_state": {"r²SCAN+rVV10": {"a_A": 3.227, "c_A": 5.004, "c_over_a": 1.551, "mean_u": 0.3916, "least_and_most_buckling_of_a_column_A": [0.34, 0.64], "volume_per_cation_site_A3": 22.56, "by_element": {"Al": {"coordination": 4.0, "bond_A": 1.899, "bader_charge_e": 2.5}, "Sc": {"coordination": 4.0, "bond_A": 2.072, "bader_charge_e": 1.89}, "Mg": {"coordination": 4.0, "bond_A": 2.048, "bader_charge_e": 1.7}, "N": {"coordination": 3.8, "bond_A": 1.931, "bader_charge_e": -2.34}, "O": {"coordination": 3.7, "bond_A": 1.959, "bader_charge_e": -1.64}}}, "gap_eV": {"r²SCAN+rVV10": 3.57, "HSE06": 4.49}}, "uniform_reversal": {"by the layered hexagonal structure": {"motion": "Each buckled layer flattens, and buckles the other way.", "barrier_meV_per_formula_unit": {"r²SCAN+rVV10": 112.9, "r²SCAN": 122.2, "PBEsol": 81.8, "LDA": 75.8, "HSE06": 111.8}, "polarisation_uC_per_cm2": {"r²SCAN+rVV10": 114.1, "r²SCAN": 114.4, "PBEsol": 112.7, "LDA": 113.6}, "steepest_slope_as_a_field_there_and_back_MV_per_cm": {"r²SCAN+rVV10": [16.4, 15.7], "r²SCAN": [17.6, 16.9], "PBEsol": [12.5, 12.1], "LDA": [12.1, 11.7]}, "reversed_state's_energy_meV_per_formula_unit": {"r²SCAN+rVV10": 10.0, "r²SCAN": 9.8, "PBEsol": 8.7, "LDA": 9.2}, "r²SCAN+rVV10": {"anions'_mean_travel_against_the_cations_A": 1.089, "effective_charge_of_an_anion_over_that_travel_e": -2.95, "images": {"charge_switched_uC_per_cm2": [0.0, 7.6, 18.4, 33.8, 55.8, 85.0, 119.5, 146.7, 174.5, 195.5, 210.4, 220.7, 228.2], "energy_meV_per_formula_unit": [0.0, 7.9, 30.9, 65.2, 97.8, 110.5, 108.8, 112.5, 100.5, 70.7, 39.3, 17.8, 10.0], "largest_force_left_eV_per_A": 0.05}}, "top": {"r²SCAN+rVV10": {"a_A": 3.375, "c_A": 4.357, "c_over_a": 1.291, "mean_u": 0.529, "least_and_most_buckling_of_a_column_A": [-0.15, -0.08], "volume_per_cation_site_A3": 21.49, "by_element": {"Al": {"coordination": 4.2, "bond_A": 1.943, "bader_charge_e": 2.51}, "Sc": {"coordination": 4.7, "bond_A": 2.098, "bader_charge_e": 1.88}, "Mg": {"coordination": 4.7, "bond_A": 2.069, "bader_charge_e": 1.71}, "N": {"coordination": 4.3, "bond_A": 1.978, "bader_charge_e": -2.35}, "O": {"coordination": 3.9, "bond_A": 1.985, "bader_charge_e": -1.67}}}, "gap_eV": {"r²SCAN+rVV10": 2.24, "HSE06": 3.11}}}}, "lowest_free_path_found": {"search": "PET-MAD relaxed 10 paths, towards 1 reversed state. The one that was kept, by its r²SCAN+rVV10 top, began as the route by the layered hexagonal structure, taken by single columns. It has 20 high summits in PET-MAD, of which r²SCAN+rVV10 refined 1.", "barrier_meV_per_formula_unit": {"r²SCAN+rVV10": 73.0, "r²SCAN": 71.3, "PBEsol": 68.7, "LDA": 70.2, "HSE06": 70.3}, "r²SCAN+rVV10": {"barrier_eV_per_cell": 3.5, "barrier_over_the_lowest_uniform_one": 0.65, "columns_at_the_top": {"under a fifth of the way": 7, "on their way": 1, "over four fifths of the way": 16}}, "top": {"r²SCAN+rVV10": {"a_A": 3.252, "c_A": 4.969, "c_over_a": 1.528, "mean_u": 0.5437, "least_and_most_buckling_of_a_column_A": [-0.62, 0.61], "volume_per_cation_site_A3": 22.76, "by_element": {"Al": {"coordination": 3.9, "bond_A": 1.893, "bader_charge_e": 2.5}, "Sc": {"coordination": 4.0, "bond_A": 2.079, "bader_charge_e": 1.9}, "Mg": {"coordination": 4.0, "bond_A": 2.045, "bader_charge_e": 1.7}, "N": {"coordination": 3.7, "bond_A": 1.927, "bader_charge_e": -2.34}, "O": {"coordination": 3.5, "bond_A": 1.954, "bader_charge_e": -1.65}}}, "gap_eV": {"r²SCAN+rVV10": 3.01, "HSE06": 3.89}}}, "changes": {"from": "AlN with Sc on 25% of the cation sites, stress-free", "the barrier to uniform reversal by the layered hexagonal structure, in meV per formula unit": {"r²SCAN+rVV10": -4.5, "r²SCAN": -4.6, "PBEsol": -3.6, "LDA": -4.0, "HSE06": -3.5, "methods_agree_on_the_sign": "yes"}, "the barrier on the lowest free path found, in meV per formula unit": {"r²SCAN+rVV10": -2.2, "r²SCAN": -1.9, "PBEsol": -2.7, "LDA": -3.2, "HSE06": -2.0, "methods_agree_on_the_sign": "too close to tell"}, "the polarisation that reverses by the layered hexagonal structure, in μC/cm²": {"r²SCAN+rVV10": -2.8, "r²SCAN": -2.9, "PBEsol": -2.9, "LDA": -3.0, "methods_agree_on_the_sign": "yes"}}, "r²SCAN+rVV10_structure_at_the_top_by_the_layered_hexagonal_structure": {"cell_A": [[10.126, 0.0, 0.0], [0.0, 11.692, 0.0], [0.0, 0.0, 8.714]], "fractional_positions": {"Al": "0.9968 0.0046 0.9654; 0.1565 0.2520 0.9678; 0.9975 0.1647 0.2175; 0.1653 0.4115 0.2097; 0.9937 0.0031 0.4653; 0.1584 0.2507 0.4617; 0.9969 0.1648 0.7125; 0.1569 0.4153 0.7189; 0.9984 0.5002 0.9594; 0.1587 0.9253 0.2250; 0.9984 0.4993 0.4683; 0.1569 0.7531 0.4709; 0.9946 0.6664 0.7089; 0.1583 0.9196 0.7057; 0.3289 0.1718 0.2138; 0.5007 0.4139 0.2114; 0.5059 0.2494 0.4601; 0.3314 0.4951 0.9618; 0.5046 0.7457 0.9576; 0.5023 0.9182 0.2172; 0.5034 0.7513 0.4724; 0.5054 0.9153 0.7133; 0.8366 0.2494 0.9517; 0.6736 0.1630 0.2266; 0.6713 0.9968 0.4630; 0.8346 0.2482 0.4773; 0.6715 0.1596 0.7052; 0.6731 0.5047 0.9837; 0.8355 0.7500 0.9633; 0.8376 0.9197 0.2177; 0.6728 0.4984 0.4471; 0.8369 0.7541 0.4665; 0.6747 0.6724 0.7116; 0.8368 0.9169 0.7126", "Sc": "0.1536 0.7520 0.9620; 0.3285 0.9969 0.9696; 0.5084 0.2496 0.9760; 0.3353 0.0005 0.4660; 0.3280 0.1732 0.7185; 0.5125 0.4179 0.7207; 0.3329 0.6659 0.2174; 0.3292 0.4899 0.4682; 0.3303 0.6685 0.7154; 0.6732 0.9964 0.9697; 0.8418 0.4080 0.2180; 0.6691 0.6749 0.2208", "Mg": "0.9954 0.6651 0.2222; 0.8373 0.4174 0.7154", "N": "0.9965 0.0040 0.2334; 0.1613 0.2481 0.2275; 0.0013 0.1644 0.4812; 0.1524 0.4088 0.4837; 0.9999 0.0018 0.7288; 0.1488 0.2547 0.7343; 0.9960 0.1674 0.9803; 0.1639 0.4166 0.9773; 0.0140 0.4953 0.2332; 0.9988 0.6665 0.4820; 0.1521 0.9149 0.4710; 0.0085 0.5083 0.7281; 0.1512 0.7596 0.7229; 0.9859 0.6599 0.9764; 0.1507 0.9228 0.9931; 0.3337 0.0028 0.2287; 0.5024 0.2480 0.2325; 0.3315 0.1817 0.4742; 0.5181 0.4124 0.4774; 0.3303 0.9887 0.7256; 0.5154 0.2430 0.7285; 0.3212 0.1751 0.9849; 0.5052 0.4282 0.9806; 0.3335 0.4847 0.2252; 0.4966 0.7608 0.2390; 0.3272 0.6756 0.4772; 0.5126 0.9127 0.4818; 0.3258 0.4895 0.7318; 0.5123 0.7525 0.7239; 0.3394 0.6619 0.9767; 0.5004 0.9031 0.9816; 0.6682 0.9977 0.2347; 0.8363 0.2359 0.2430; 0.6662 0.1618 0.4739; 0.8309 0.4178 0.4792; 0.6694 0.9974 0.7243; 0.8318 0.2379 0.7193; 0.6838 0.1690 0.9898; 0.8339 0.4138 0.9740; 0.6597 0.4964 0.2210; 0.8358 0.7644 0.2385; 0.6691 0.6620 0.4852; 0.8350 0.9190 0.4838; 0.8347 0.7533 0.7234; 0.6702 0.6696 0.9739; 0.8475 0.9102 0.9785", "O": "0.1627 0.7648 0.2398; 0.6756 0.5181 0.7428"}}, "run_times": ["one route's r²SCAN+rVV10 relaxations and elastic bands in our DFT code, with starts and steps from PET-MAD (96 atoms): 1,054 s on 8 vCPUs (Intel Xeon).", "a search for paths with PET-MAD, and its r²SCAN+rVV10 saddles in our DFT code, 2 runs (96 atoms): 2,196 to 8,849 s each on 16 vCPUs (Intel Xeon).", "r²SCAN+rVV10 single points in our DFT code, with a search for lower electronic states and Bader charges (96 atoms): 606 s on 8 vCPUs (AMD EPYC).", "the phases, bands and saddle relaxed again in r²SCAN, in our DFT code, with steps from PET-MAD (96 atoms): 573 s on 8 vCPUs (Intel Xeon).", "r²SCAN single points in our DFT code, with a search for lower electronic states (96 atoms): 473 s on 8 vCPUs (Intel Xeon).", "the phases, bands and saddle relaxed again in PBEsol, in our DFT code, with steps from PET-MAD (96 atoms): 580 s on 8 vCPUs (AMD EPYC).", "PBEsol single points in our DFT code, with a search for lower electronic states (96 atoms): 138 s on 8 vCPUs (Intel Xeon).", "the phases, bands and saddle relaxed again in LDA, in our DFT code, with steps from PET-MAD (96 atoms): 562 s on 8 vCPUs (Intel Xeon).", "LDA single points in our DFT code, with a search for lower electronic states (96 atoms): 95 s on 8 vCPUs (Intel Xeon).", "HSE06 single points in our DFT code, with a search for lower electronic states (96 atoms): 858 s on 16 vCPUs (AMD EPYC).", "r²SCAN+rVV10 single points in our DFT code, with a search for lower electronic states and Berry phases (96 atoms): 543 s on 8 vCPUs (AMD EPYC 9755).", "r²SCAN single points in our DFT code, with a search for lower electronic states and Berry phases (96 atoms): 835 s on 8 vCPUs (Intel Xeon).", "PBEsol single points in our DFT code, with a search for lower electronic states and Berry phases (96 atoms): 220 s on 8 vCPUs (Intel Xeon).", "LDA single points in our DFT code, with a search for lower electronic states and Berry phases (96 atoms): 186 s on 8 vCPUs (Intel Xeon)."]}